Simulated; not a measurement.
{"formula": "S", "space_group": "R-3", "property": "sound speeds, the Debye temperature, and rough estimates of the thermal conductivity", "method": {"name": "Christoffel's equation for sound, starting from the crystal as relaxed in optB86b-vdW", "program": "VASP 6.6.1", "run_in": "optB86b-vdW", "by_quantity": ["Debye temperature, longitudinal speed of sound, transverse speed of sound: optB86b-vdW, from the elastic constants"], "in_general": "The elastic constants, from strained cells in the ground state's own method, give the speeds and the Debye temperature. Cahill's model gives the conductivity of a glass, and Slack's formula a rough one for the crystal, with no scattering calculated and the anharmonicity guessed from Poisson's ratio. In our test on 51 measured crystals, with r²SCAN's elastic constants, Slack's was typically off by a factor of 2.6, either way. The ground state's own program gives the stresses. Our own scripts fit the elastic constants to them, and apply the published formulas.", "caveats": ["Its strongest bonds join up in one direction at most, so the forces between its chains, molecules, ions or lone atoms set most of its speeds. Vibrations, which are left out, would soften those forces. Cahill's model counts every atom, and so can be too high for a crystal of stiff molecules."]}, "notes": ["Its strongest bonds join up in one direction at most, so the forces between its chains, molecules, ions or lone atoms set most of its speeds. Vibrations, which are left out, would soften those forces. Cahill's model counts every atom, and so can be too high for a crystal of stiff molecules."], "values": {"longitudinal_sound_speed_of_a_polycrystal_in_km/s": 3.36, "shear_sound_speed_of_a_polycrystal_in_km/s": 2.03, "Debye_mean_of_the_sound_speeds_in_km/s": 2.17, "highest_sound_speed_in_any_direction_in_km/s": 4.02, "lowest_sound_speed_in_any_direction_in_km/s": 1.63, "acoustic_impedance_of_a_polycrystal_in_MRayl": 7.8, "Debye_temperature_from_the_elastic_constants_in_K": 228, "least_lattice_thermal_conductivity_at_300_K_by_Cahill's_model_in_W/(m_K)": 0.49, "lattice_thermal_conductivity_at_300_K_by_Slack's_formula_in_W/(m_K)": 2.0}, "structure": {"cell": {"a": 10.639, "c": 4.18}, "sites": [["S", "18f", 0.0422, 0.1943, 0.1086]], "relaxed_in": "optB86b-vdW", "starting_structure": "a measured one from the Crystallography Open Database"}, "notes_on_the_results": {"notes": ["Sound, from the elastic constants by VASP's optB86b-vdW: in a polycrystal 3.36 km/s lengthwise and 2.03 in shear, from a bulk modulus of 13.5 GPa, a shear modulus of 9.6 GPa and a density of 2.34 g/cm³. Its acoustic impedance is 7.8 MRayl.", "The three waves' speeds in km/s are 3.91, 2.51 and 1.78 along a; 2.67, 1.92 and 1.92 along c. Over all directions they range from 1.63 to 4.02.", "Debye temperature: 228 K, from a mean speed of 2.17 km/s, which is over the single crystal's directions and weights the slowest waves most.", "Cahill's model gives 0.49 W/(m K) at 300 K for the conductivity that its lattice would have as a glass, which is roughly the least that it could have.", "Slack's formula gives 2 W/(m K) at 300 K, for 6 atoms in the primitive cell and a Grüneisen parameter of 1.34, which is only guessed from Poisson's ratio, 0.21. No scattering of phonons was calculated."]}, "run_times": {"this_calculation": ["The learned potential PET-OMat, finite-difference Hessian to precondition DFT's relaxation, 5 runs (6 atoms): 10 to 11 s each on 4 vCPUs (Intel Xeon), summing to 53 s.", "VASP, optB86b-vdW relaxation in a fixed cell for the elastic constants, 5 runs (6 atoms, 160 k-points): from 32 s (1 step) to 2.4 min (3 steps) on 16 vCPUs, summing to 9.3 min.", "Together these used 2.5 vCPU-hours."]}}